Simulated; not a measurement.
{"formula": "La4Al2O9", "space_group": "P2_1/c", "property": "band gap under pressure", "method": {"name": "r²SCAN, from cells of slightly less and more volume with the shape and atoms relaxed, at 0 K", "program": "dft", "known_error": "In our tests of r²SCAN on nine mostly stiff crystals without moments, the gap's dE/d ln V was on average 1.0 eV from the measured one and its dE/dP 7 meV per GPa, though a soft crystal's error per GPa can be many times that."}, "notes": ["The remaining notes are on the crystal's structure and ground state.", "The gap in r²SCAN is typically 20 to 30% too narrow, by our tests."], "values": {"gap_slope_with_pressure_meV_per_GPa": 27.1, "gap_slope_with_log_volume_eV": -3.18, "least_direct_gap_slope_with_log_volume_eV": -3.2, "hydrostatic_bulk_modulus_GPa": 117}, "structure": {"cell": {"a": 7.946, "b": 11.087, "c": 11.449, "beta": 109.82}, "sites": [["La", "4e", 0.0246, 0.0943, 0.2922], ["La", "4e", 0.1667, 0.6256, 0.5737], ["La", "4e", 0.3369, 0.1262, 0.9173], ["La", "4e", 0.4721, 0.5811, 0.188], ["Al", "4e", 0.1503, 0.1937, 0.6229], ["Al", "4e", 0.2721, 0.6957, 0.8689], ["O", "4e", 0.0633, 0.7392, 0.8778], ["O", "4e", 0.0703, 0.0079, 0.8981], ["O", "4e", 0.1374, 0.2284, 0.4708], ["O", "4e", 0.2029, 0.0445, 0.6748], ["O", "4e", 0.2694, 0.7172, 0.2388], ["O", "4e", 0.281, 0.2156, 0.2471], ["O", "4e", 0.279, 0.5443, 0.8268], ["O", "4e", 0.4146, 0.7336, 0.0172], ["O", "4e", 0.4252, 0, 0.1064]], "relaxed_in": "r²SCAN", "starting_structure": "a calculated one from the Materials Project"}, "ground_state": {"method": "r²SCAN", "program": "dft", "energy_above_hull_meV_per_atom": 12, "band_gap_eV": 4.75, "magnetic_order": "none"}, "notes_on_the_results": {"notes": ["With 2% less and more volume (steps of 0.02 in ln V), and the shape and atoms relaxed, the pressure changes by +2.41 and −2.28 GPa, which is a bulk modulus of 117 GPa. Each 1% of volume changes a by 0.28%, b by 0.27% and c by 0.44%, and the angles too.", "The r²SCAN gap changes by +65 meV when squeezed and by −62 meV when stretched, so dE/d ln V is −3.18 eV and dE/dP is 27.1 meV per GPa.", "The least direct gap changes by +65 meV when squeezed and by −63 meV when stretched, so its dE/d ln V is −3.20 eV and its dE/dP is 27.3 meV per GPa."]}, "run_times": {"this_property": ["r²SCAN relaxation in a fixed cell, 7 runs (60 atoms, 48 k-points): from 56 s (3 steps) to 2.0 min (5 steps) on 16 vCPUs (AMD EPYC), summing to 12 min.", "r²SCAN single point with band energies, 3 runs (60 atoms, 12 k-points, bands at 24 k-points): 30 to 35 s each on 16 vCPUs (AMD EPYC), summing to 97 s.", "Together these used 3.5 vCPU-hours."]}}